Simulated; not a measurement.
{"formula": "Mn2V2O7", "space_group": "P-1", "property": "relaxed structure and formation energy", "method": {"name": "r²SCAN+U (U = 1.7 eV on Mn and 1 eV on V)", "program": "dft", "known_error": "On oxides and halides with a U in our tests, it missed measured formation enthalpies by 0.03 eV per atom and volumes by 1% on average. Its competing phases and elements may have used any of our builds. Put on one zero, their energies agreed within 0.13 meV per atom in nine of ten, but about one magnetic run in fifty ended in another state."}, "notes": ["A learned potential took the relaxation's first steps, and DFT finished it. No distortion of lower symmetry was looked for, except any that an order of spins or orbitals brings, so the crystal may be unstable against one.", "The hull is built from a list of measured and predicted phases of these elements, in the same method. Most of those were relaxed by a learned potential and then loosely by DFT, which in a few left the potential's cell as it was.", "The energies of the metals with a U, and of O₂, F₂ and Cl₂, each have a shift that is fitted to measured formation enthalpies.", "A label such as Mn1 counts that element's sites, in the structure's order.", "The formation energy is relative to Mn's fitted energy, V's fitted energy and O₂'s fitted energy.", "The relaxed crystal is itself among the listed phases, one from the Materials Project.", "In our tests on oxides of divalent Mn or Ni, the gap in r²SCAN with a U was mostly too narrow, by up to 1.8 eV.", "r²SCAN+U can choose the wrong magnetic order, or give one to a crystal that really has none."], "caution": "Some of these results are doubtful; see the notes after them.", "structure": {"cell": {"a": 6.876, "b": 7.95, "c": 10.893, "alpha": 86.99, "beta": 71.82, "gamma": 83.56}, "sites": [["Mn", "2i", 0.0826, 0.1377, 0.0796], ["Mn", "2i", 0.1032, 0.1142, 0.5839], ["Mn", "2i", 0.4037, 0.4064, 0.4052], ["Mn", "2i", 0.4153, 0.4075, 0.9013], ["V", "2i", 0.0552, 0.5997, 0.149], ["V", "2i", 0.0744, 0.7134, 0.6379], ["V", "2i", 0.4318, 0.8326, 0.3686], ["V", "2i", 0.4342, 0.8479, 0.8709], ["O", "2i", 0.0053, 0.3913, 0.2052], ["O", "2i", 0.0274, 0.72, 0.2732], ["O", "2i", 0.0592, 0.9039, 0.7141], ["O", "2i", 0.1198, 0.33, 0.9304], ["O", "2i", 0.1217, 0.3062, 0.4228], ["O", "2i", 0.181, 0.8902, 0.465], ["O", "2i", 0.1883, 0.9136, 0.963], ["O", "2i", 0.3008, 0.591, 0.5617], ["O", "2i", 0.3077, 0.5816, 0.0536], ["O", "2i", 0.3961, 0.1812, 0.0433], ["O", "2i", 0.4025, 0.1815, 0.5429], ["O", "2i", 0.4464, 0.6706, 0.7883], ["O", "2i", 0.4535, 0.647, 0.2935], ["O", "2i", 0.4888, 0.9893, 0.2482]], "relaxed_in": "r²SCAN+U (U = 1.7 eV on Mn and 1 eV on V)", "before_relaxation": {"source": "a calculated one from the Materials Project", "space_group": "P-1", "cell": {"a": 7.007, "b": 8.11, "c": 11.051, "alpha": 86.94, "beta": 71.52, "gamma": 83.68}, "sites": [["Mn", "2i", 0.0815, 0.1395, 0.0784], ["Mn", "2i", 0.1013, 0.1153, 0.5846], ["Mn", "2i", 0.4041, 0.4059, 0.4059], ["Mn", "2i", 0.416, 0.4048, 0.9038], ["V", "2i", 0.0535, 0.5961, 0.1502], ["V", "2i", 0.0753, 0.7176, 0.6356], ["V", "2i", 0.432, 0.8284, 0.3689], ["V", "2i", 0.4351, 0.8511, 0.8706], ["O", "2i", 0.0015, 0.388, 0.2062], ["O", "2i", 0.0266, 0.7145, 0.2757], ["O", "2i", 0.0543, 0.9067, 0.7151], ["O", "2i", 0.1206, 0.3309, 0.9292], ["O", "2i", 0.1222, 0.306, 0.4226], ["O", "2i", 0.1805, 0.8892, 0.467], ["O", "2i", 0.1881, 0.9143, 0.9636], ["O", "2i", 0.3024, 0.5943, 0.5596], ["O", "2i", 0.307, 0.579, 0.0543], ["O", "2i", 0.3958, 0.1809, 0.0427], ["O", "2i", 0.3998, 0.183, 0.5448], ["O", "2i", 0.4477, 0.6762, 0.7863], ["O", "2i", 0.4541, 0.6434, 0.2927], ["O", "2i", 0.4882, 0.9834, 0.2472]]}}, "values": {"formation_energy_eV_per_atom": -2.326, "energy_above_hull_meV_per_atom": 0, "band_gap_eV": 1.26, "gap_is_direct": false, "least_direct_gap_eV": 1.32, "density_g_per_cm3": 3.83, "volume_Å3_per_atom": 12.78, "magnetic_order": "ferromagnetic", "kind_of_order_is_decided_in_this_method": false, "net_moment_μB_per_formula_unit": 10.0, "dimensions_of_bonding": 3, "is_polar": false, "nearest_neighbours_Å": {"V–O": 1.65, "Mn–O": 2.01}, "neighbours": {"Mn1, Mn3 and Mn4": "6 O at 2.08 to 2.41 Å", "Mn2": "6 O at 2.01 to 2.25 Å [MnO₆ octahedron, uneven bonds, angles 74 to 110°]", "V1, V3 and V4": "4 O at 1.65 to 1.79 Å [VO₄ tetrahedron, angles 105 to 115°]", "V2": "5 O (4 at 1.70 to 1.81 and 1 at 2.27 Å) [distorted VO₅ trigonal bipyramid]", "O1": "2 V at 1.77 and 1.81 Å (135° apart) and 1 Mn at 2.41 Å", "O2": "1 V at 1.65 Å and 1 Mn at 2.01 Å (V–O–Mn 160°)", "O3, O4, O5, O7, O8, O9, O10, O11, O12 and O13": "1 V at 1.69 to 1.74 Å and 2 Mn at 2.08 to 2.37 Å", "O6": "2 V at 1.74 and 2.27 Å and 2 Mn at 2.18 and 2.19 Å", "O14": "2 V at 1.74 and 1.79 Å (175° apart)"}, "shortest_distances_of_other_pairs_Å": {"Mn–V": 3.17, "Mn–Mn": 3.23, "V–V": 3.31}, "lowest_mixture_of_other_formulas": [{"formula": "Mn3V2O8", "space_group": "Cmce", "share_of_atoms": 0.591, "formation_energy_eV_per_atom": -2.3, "structure_is_from": "the Materials Project"}, {"formula": "MnV2O6", "space_group": "C2/m", "share_of_atoms": 0.409, "formation_energy_eV_per_atom": -2.333, "structure_is_from": "the Materials Project"}], "energy_above_that_mixture_meV_per_atom": -12}, "measured": ["Measured on Mn2V2O7 (beta, monoclinic thortveitite-like, C2/m): band gap 1.75 eV (powder, UV-vis diffuse reflectance).", "Measured on Mn2V2O7 (thortveitite type, C2/m): density 3.79 g/cm³ (pycnometry).", "Measured on Mn2V2O7 (thortveitite type, C2/m): density 3.8 g/cm³ (X-ray).", "Measured on Mn2V2O7 (phase not stated): smallest direct gap 1.75 eV (film, UV-visible absorption).", "Measured on Mn2V2O7 (phase not stated): smallest direct gap 1.75 eV (film, optical direct transition).", "Measured on Mn2V2O7 (phase not stated): smallest direct gap 1.75 eV (film, optical, Tauc plot).", "Measured on Mn2V2O7 (C2/m): volume 12.85 Å³/atom (diffraction)."], "notes_on_the_results": {"notes": ["Another state ties with parallel spins, which are shown by convention.", "Through its 6 O, Mn1 shares edges with 2 Mn and 1 V, and corners with 1 Mn (Mn–O–Mn 137°) and 5 V. Through its 6 O, Mn2 shares edges with 2 Mn and 2 V, and corners with 1 Mn (Mn–O–Mn 137°) and 4 V. Through their 6 O, Mn3 and Mn4 each share edges with 3 Mn, and corners with 6 V. Through their 4 O, V1 and V4 each share corners with 6 Mn and 1 V (V–O–V 135 to 175°). Through its 5 O, V2 shares edges with 3 Mn, and corners with 3 Mn and 2 V (V–O–V 113 to 135°). Through its 4 O, V3 shares corners with 6 Mn and 2 V (V–O–V 113 to 175°).", "Another structure of this formula, a measured one (COD 9009314) in space group C2/m, lies 4 meV per atom below the crystal, which counts as a tie, and has nearly the same volume.", "The magnetic order is undecided, since the lowest states are too close to rank with confidence.", "The gap depends on the order: in r²SCAN+U and on the same k-points, another state, with opposed spins and no net moment, has a gap that is 0.23 eV wider.", "Occupations of the d shells' natural orbitals, out of 1 for each spin, with U = 1.7 eV on Mn and 1 eV on V: Mn1, majority 0.99 × 3, 0.98, 0.96 and minority 0.09, 0.07, 0.04, 0.03, 0.02; Mn2, majority 0.99 × 3, 0.96, 0.95 and minority 0.10, 0.09, 0.03 × 3; Mn3, majority 0.99 × 3, 0.97, 0.96 and minority 0.09, 0.08, 0.03 × 3; Mn4, majority 0.99 × 3, 0.98, 0.96 and minority 0.10, 0.07, 0.03 × 3. Other sites are left out.", "The band gap is indirect, from a point near k = (0.42, 0.17, −0.25) to the zone-boundary point k = (0, 0.5, 0.5). Both edges of the gap belong to the majority spin. The least direct gap within one spin lies at a point near k = (0.39, 0.11, −0.17). Here k is in the reciprocal axes of the conventional cell."]}, "run_times": {"relaxation_and_ground_state": ["The learned potential PET-OMat, first guess at the structure, which DFT may not use (44 atoms): 13 s on 4 vCPUs (Intel Xeon).", "r²SCAN+U single point, 56 runs (spin-polarised): from 14 s (44 atoms, 18 k-points, light settings) to 2.0 min (88 atoms, 45 k-points) on 16 vCPUs, summing to 31 min.", "r²SCAN+U relaxation (44 atoms, 18 k-points, spin-polarised, 7 steps): 43 s on 16 vCPUs (AMD EPYC).", "r²SCAN+U single point with band energies, 3 runs (44 atoms, 90 k-points, spin-polarised): from 1.8 min (bands at 45 k-points) to 2.4 min (bands at 105 k-points) on 16 vCPUs (AMD EPYC), summing to 6.3 min.", "Together these used 10 vCPU-hours."]}}